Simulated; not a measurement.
{"step": "the O vacancy + H₂ → 2 H on its cations", "site": "a vacancy of O", "place": "6.5 Å into the amorphous In₂O₃ from interface 2, amorphous In₂O₃ over amorphous HfO₂", "stack": "amorphous HfO₂ on amorphous In₂O₃", "series": ["the reactions of one O vacancy (at O194, a vacancy of O) in a stack of amorphous HfO₂ on amorphous In₂O₃, by the reagent", "the step the O vacancy + H₂ → 2 H on its cations, at the O vacancy of amorphous In₂O₃ in a stack of amorphous HfO₂ on amorphous In₂O₃, by its depth at interface 2, amorphous In₂O₃ over amorphous HfO₂"], "model": "The clean cell has 250 atoms and is 11.0 × 11.0 Å in the plane. It repeats 14 Å of amorphous In₂O₃ and 12 Å of amorphous HfO₂, with no vacuum. The periodic stack has 14 Å of amorphous In₂O₃ and 12 Å of amorphous HfO₂, with two abrupt interfaces and no hydrogen. Both glasses were melted and quenched together, with walls to keep their cations from mixing, on the learned potential NEP89, and then annealed on the learned potential PET-MAD, while a restraint kept the layers from polarising along the normal. This one was chosen from 8 that r²SCAN relaxed, by their energies, gaps, built-in fields and odd coordinations. r²SCAN aged it by keeping whichever of 420 local disturbances lowered it without ordering the glass further, and relaxed its atoms and its period at a fixed area. It is one model of many possible local structures.", "method": "Plane-wave PAW DFT in our DFT code, with waves that fade out about a cutoff of 510 eV and end at 561, the one k-point (¼, ¼, ¼) and 0.01 eV of Gaussian smearing. A model of springs sketched routes for this step, with its possible partners and the sides from which they meet. PET-MAD and another learned potential followed those, and proposed 5 routes. The meta-GGA r²SCAN took a single point at each one's top, and relaxed the ends of each, with all atoms free in a fixed lattice. It ran a climbing-image nudged elastic band of five inner images on 2 of them, and the one with about the lowest top is given, with a preference for the named bonds and for low ends. The screened hybrid HSE06 then relaxed that route's ends and band again. The values in the double range-separated hybrid HISS are single points on HSE06's structures. The values in r²SCAN+rVV10 and the GGA RPBE are single points on r²SCAN's structures. The periodic images of each stage's fitted dipole are removed by this study's own model of layered dielectrics. Every functional's start, top and end were solved with a search for lower electronic states. This is one step at one site of one model, and another mechanism can be lower. The energies have no vibrations, tunnelling or temperature.", "known_errors": "Against 10 measured activation energies of H₂'s reaction with dangling bonds and of the H's loss, with zero-point terms, HSE06 was 0.35 eV off on average (16% of their size). That missed our marks, but beat predicting no change between like cases. The others' mean misses were: HISS 0.36 eV (17%), r²SCAN 0.39 eV (18%). At the Si and Ge of a channel, its barriers counted from H₂ in the gas were on average 0.33 eV too low (21%), and its energies to free an H atom 0.48 eV too high (18%). Some of the measured barriers count from H₂ dissolved in the oxide, which could move that first error by 0.1 eV (6%) either way. Those are all in Si, SiGe, SiC or SiO₂, and no other material's, passivant's or step's energy was checked. In 162 cases drawn at random, a wider search from another seed found a top over 0.1 eV lower in r²SCAN for 11, by up to 1.05 eV (65% of its barrier). In 124 cases, VASP's r²SCAN barrier on the same structures differed by 0.01 eV on average (0.9%). A site alone was relaxed once from the clean stack's structure, with no search for lower forms. ", "notes": ["The two paths differ in whether In2–O79, In35–O101 and In37–O83 change, so some of the functionals' spread may come from that."], "conventions": "The reaction energy is the end's less the start's. Each is this route's own local minimum, with the reactants or the products side by side, and their lowest form can lie well under it. Atoms keep their numbers in the clean stack, but for added ones and the site's own H, which follow those, and z runs across the layers. Each near atom is given in one periodic image, so a bond may cross the cell's edge. An IAO charge is an atom's charge in our DFT code's intrinsic atomic orbitals.", "bonds_in_HSE06": {"broken": ["In2–O79", "In33–O80", "In41–O74", "In49–In50", "H251–H252"], "formed": ["In2–O216", "In35–O101", "In37–O80", "In37–O83", "In41–H252", "In49–H251", "In50–H251"]}, "barrier_eV": {"HSE06": 0.51, "HISS": 0.5, "r²SCAN": 0.46, "r²SCAN+rVV10": 0.46, "RPBE": 0.58}, "reverse_barrier_eV": {"HSE06": 0.88, "HISS": 1.15, "r²SCAN": 0.77, "r²SCAN+rVV10": 0.75, "RPBE": 0.49}, "reaction_energy_eV": {"HSE06": -0.37, "HISS": -0.65, "r²SCAN": -0.3, "r²SCAN+rVV10": -0.29, "RPBE": 0.09}, "eV over the neutral site alone and H₂ in the gas": {"start": {"HSE06": 1.07, "HISS": 1.03, "r²SCAN": 1.0, "r²SCAN+rVV10": 0.89, "RPBE": 1.44}, "top": {"HSE06": 1.58, "HISS": 1.52, "r²SCAN": 1.47, "r²SCAN+rVV10": 1.35, "RPBE": 2.03}, "end": {"HSE06": 0.7, "HISS": 0.38, "r²SCAN": 0.7, "r²SCAN+rVV10": 0.6, "RPBE": 1.54}}, "agreement_of_the_functionals": {"spread_of_the_barrier": "0.12 eV, or 24% of HSE06's barrier", "all_give_the_reaction_energy_one_sign": false}, "paths": {"HSE06": {"distance_along_it_angstrom": [0.0, 0.64, 1.41, 2.08, 2.63, 3.11, 3.63], "uncorrected_energy_eV": [0.0, 0.02, 0.15, 0.51, -0.1, -0.34, -0.37], "lengths_angstrom": {"In2–O79": [2.33, 2.81, 2.83, 2.83, 2.82, 2.81, 2.91], "In2–O216": [3.0, 2.43, 2.41, 2.39, 2.4, 2.41, 2.35], "In33–O80": [2.33, 2.33, 2.38, 2.43, 2.47, 2.66, 3.01], "In34–H252": [2.23, 2.23, 2.22, 2.17, 2.06, 2.0, 2.0], "In35–O101": [2.74, 2.46, 2.45, 2.41, 2.38, 2.4, 2.43], "In37–O80": [2.9, 2.89, 2.86, 2.8, 2.76, 2.58, 2.36], "In37–O83": [2.72, 2.61, 2.47, 2.41, 2.38, 2.35, 2.34], "In41–O74": [2.43, 2.4, 2.97, 3.07, 3.09, 3.13, 3.24], "In41–H251": [2.41, 2.39, 2.33, 2.36, 2.56, 2.66, 2.64], "In41–H252": [2.42, 2.4, 2.24, 1.98, 1.83, 1.8, 1.79], "In49–In50": [2.75, 2.74, 2.77, 2.88, 3.05, 3.24, 3.26], "In49–H251": [2.69, 2.69, 2.48, 2.16, 1.94, 1.85, 1.86], "In50–H251": [2.53, 2.54, 2.44, 2.08, 1.82, 1.79, 1.79], "H251–H252": [0.76, 0.76, 0.78, 1.01, 1.62, 1.95, 1.97]}}, "r²SCAN": {"distance_along_it_angstrom": [0.0, 0.4, 0.89, 1.33, 1.82, 2.29, 2.76], "uncorrected_energy_eV": [0.0, 0.05, 0.24, 0.46, -0.01, -0.29, -0.31], "lengths_angstrom": {"In2–O216": [2.91, 2.8, 2.74, 2.73, 2.72, 2.68, 2.49], "In33–O80": [2.36, 2.37, 2.4, 2.43, 2.46, 2.52, 2.79], "In34–H252": [2.23, 2.21, 2.16, 2.11, 2.01, 1.97, 1.97], "In37–O80": [2.83, 2.83, 2.8, 2.76, 2.73, 2.65, 2.44], "In41–O74": [2.41, 2.69, 2.9, 2.97, 2.99, 3.07, 3.23], "In41–H251": [2.39, 2.36, 2.33, 2.37, 2.52, 2.66, 2.62], "In41–H252": [2.39, 2.32, 2.18, 2.02, 1.88, 1.82, 1.81], "In49–In50": [2.75, 2.76, 2.79, 2.87, 3.02, 3.22, 3.25], "In49–H251": [2.71, 2.61, 2.38, 2.16, 1.96, 1.85, 1.86], "In50–H251": [2.52, 2.5, 2.32, 2.06, 1.83, 1.78, 1.78], "H251–H252": [0.76, 0.77, 0.8, 1.02, 1.56, 1.94, 1.97]}}}, "hydrogen's_vibrations_in_r²SCAN": {"moving_atoms_with_all_others_held": ["H251", "H252"], "harmonic_modes_per_cm": {"start": [320, 495, 627, 693, 867, 3928], "top": ["667i", 725, 805, 1055, 1082, 1166], "end": [490, 714, 773, 1137, 1540, 1734], "H₂ in the gas": [4437]}, "zero_point_energy_to_add_eV": {"barrier": {"H": -0.13, "D": -0.092}, "top_over_H₂_in_the_gas": {"H": 0.02, "D": 0.02}, "reverse_barrier": {"H": -0.096, "D": -0.068}, "reaction_energy": {"H": -0.034, "D": -0.024}}}, "rates": {"about": "Estimates as (kT/h) exp(−barrier/kT), with any zero-point term above, and with no entropy or tunnelling. They are for atoms that already lie as at that end, so the supply of a reactant isn't in them. A barrier under 0.15 eV has none, nor has a path with no top between its ends, or an end that is held or that lies over a dip. The isotope ratio is from the harmonic partition functions of the modes above. An error of 0.1 eV is a factor of 18 at 125 °C, and of 6 at 400 °C.", "forward at 125 °C": {"log10_per_second": {"HSE06": 8.1, "HISS": 8.2, "r²SCAN": 8.7, "r²SCAN+rVV10": 8.7, "RPBE": 7.2}, "spread_in_decades": 1.5, "rate_over_that_with_D_for_every_moving_H": 4.2}, "forward at 400 °C": {"log10_per_second": {"HSE06": 10.3, "HISS": 10.4, "r²SCAN": 10.7, "r²SCAN+rVV10": 10.7, "RPBE": 9.8}, "spread_in_decades": 0.9, "rate_over_that_with_D_for_every_moving_H": 2.7}, "reverse at 125 °C": {"log10_per_second": {"HSE06": 3.0, "HISS": -0.4, "r²SCAN": 4.4, "r²SCAN+rVV10": 4.6, "RPBE": 7.9}, "spread_in_decades": 8.3, "rate_over_that_with_D_for_every_moving_H": 2.5}, "reverse at 400 °C": {"log10_per_second": {"HSE06": 7.3, "HISS": 5.3, "r²SCAN": 8.1, "r²SCAN+rVV10": 8.3, "RPBE": 10.2}, "spread_in_decades": 4.9, "rate_over_that_with_D_for_every_moving_H": 1.8}}, "electrons_in_HSE06": {"gap of amorphous In₂O₃, eV": 2.04, "start": {"iao_charges": {"H251": 0.01, "H252": 0.06, "In50": 0.85, "In41": 1.19, "In49": 0.91, "In34": 1.21}, "localised orbitals over the valence edge of amorphous In₂O₃": [{"eV": 1.35, "spin": "both", "filling": 1.0, "largest_shares": {"In49": 0.17, "In50": 0.16, "O127": 0.11, "O74": 0.08}}]}, "top": {"iao_charges": {"H251": 0.03, "H252": -0.13, "In50": 0.93, "In41": 1.16, "In49": 0.99, "In34": 1.18}, "localised orbitals over the valence edge of amorphous In₂O₃": [{"eV": 1.4, "spin": "both", "filling": 1.0, "largest_shares": {"H252": 0.15, "H251": 0.14, "In50": 0.1, "In49": 0.1}}, {"eV": 4.68, "spin": "both", "filling": 0.0, "largest_shares": {"In41": 0.08, "H251": 0.04, "H252": 0.03, "In34": 0.03}}]}, "end": {"iao_charges": {"H251": -0.2, "H252": -0.2, "In50": 1.14, "In41": 1.1, "In49": 1.17, "In34": 1.18}, "localised orbitals over the valence edge of amorphous In₂O₃": [{"eV": 0.26, "spin": "both", "filling": 1.0, "largest_shares": {"H252": 0.16, "O226": 0.11, "H251": 0.09, "O127": 0.09}}, {"eV": 4.75, "spin": "both", "filling": 0.0, "largest_shares": {"In41": 0.07, "In34": 0.04, "H252": 0.04, "H251": 0.04}}]}}, "ends_in_HSE06": {"start": [{"atom": "H251", "bonds_angstrom": {"H252": 0.763}}, {"atom": "H252", "bonds_angstrom": {"H251": 0.763}}, {"atom": "In50", "bonds_angstrom": {"O67": 2.077, "O78": 2.095, "O127": 2.138, "O74": 2.345, "In49": 2.748}}, {"atom": "In41", "bonds_angstrom": {"O75": 2.075, "O58": 2.102, "O69": 2.207, "O99": 2.22, "O74": 2.43}}, {"atom": "In49", "bonds_angstrom": {"O240": 2.15, "O121": 2.169, "O85": 2.225, "O69": 2.235, "In50": 2.748}}, {"atom": "In34", "bonds_angstrom": {"O226": 2.077, "O217": 2.1, "O88": 2.145, "O85": 2.225, "O86": 2.3}}], "end": [{"atom": "H251", "bonds_angstrom": {"In50": 1.787, "In49": 1.865}, "bond_angles_degrees": [126.4]}, {"atom": "H252", "bonds_angstrom": {"In41": 1.789, "In34": 2.001}, "bond_angles_degrees": [146.9]}, {"atom": "In50", "bonds_angstrom": {"H251": 1.787, "O67": 2.024, "O78": 2.07, "O127": 2.087, "O74": 2.229}}, {"atom": "In41", "bonds_angstrom": {"H252": 1.789, "O75": 2.093, "O99": 2.14, "O58": 2.177, "O69": 2.293}}, {"atom": "In49", "bonds_angstrom": {"H251": 1.865, "O240": 2.049, "O121": 2.105, "O85": 2.144, "O69": 2.149}}, {"atom": "In34", "bonds_angstrom": {"H252": 2.001, "O226": 2.069, "O217": 2.143, "O85": 2.203, "O88": 2.204, "O86": 2.373}}]}, "near_atoms_in_HSE06_angstrom": {"start": {"H252": [0.37, -0.4, 0.2], "H251": [-0.38, -0.27, 0.13], "In41": [0.34, 0.59, -2.0], "In34": [0.17, 0.52, 2.22], "O58": [1.78, -0.81, -1.39], "O226": [1.35, -1.17, 2.0], "O69": [-0.68, 2.32, -1.09], "O86": [1.53, 2.02, 1.12], "In49": [-2.46, 1.41, -0.1], "O85": [-1.26, 2.12, 1.64], "In50": [-2.48, -1.2, -0.94], "In39": [2.27, -2.15, 0.39], "O64": [-1.24, -2.4, 1.61], "O74": [-1.05, -1.24, -2.8], "O88": [-1.72, -0.03, 3.07], "O125": [1.01, -3.29, -1.02], "O99": [2.27, 1.68, -2.21], "In4": [-0.05, 3.62, 0.9], "O75": [-0.13, 1.35, -3.88], "O67": [-2.12, -3.25, -0.98], "O127": [-3.92, -1.13, 0.63], "O217": [1.11, 1.19, 3.97], "O240": [-3.64, 1.78, -1.86], "O121": [-4.0, 1.85, 1.37], "In30": [2.37, 2.57, 3.04], "In7": [-2.74, 1.89, 3.31], "In28": [-1.18, -3.41, -2.95], "In43": [-0.61, -0.57, -4.87], "O78": [-4.15, -1.24, -2.21], "O83": [4.59, 1.69, -0.44], "In16": [-3.96, 0.4, -3.35], "In26": [1.81, 2.36, -4.26], "O101": [3.87, -1.41, -3.17], "O79": [-1.73, 5.25, 0.83], "In2": [-3.08, -5.17, -0.98], "O216": [-3.02, -3.97, -3.72], "In37": [-4.97, 3.31, -2.08], "O80": [5.1, 1.1, -3.72], "In35": [-4.83, -2.89, -3.19], "In33": [4.05, -0.45, -5.09]}, "top, those over 0.1 Å from the start": {"H252": [0.0, 0.0, 0.0], "H251": [-0.98, -0.1, -0.2], "In41": [0.58, 0.75, -1.74], "In34": [0.2, 0.52, 2.1], "O58": [1.94, -0.84, -1.46], "O69": [-0.68, 2.41, -1.02], "O86": [1.59, 2.09, 1.08], "O74": [-1.31, -1.36, -2.92], "O99": [2.43, 1.72, -2.16], "O75": [-0.02, 1.23, -3.67], "O78": [-4.25, -1.18, -2.17], "O83": [4.75, 1.85, -0.49], "O101": [3.98, -1.48, -3.21], "O79": [-1.59, 5.21, 0.93], "In2": [-3.21, -5.07, -1.29], "O216": [-3.15, -4.12, -3.48], "In37": [-5.02, 3.23, -2.03], "In35": [-5.02, -2.81, -3.17]}, "end, those over 0.1 Å from the start": {"H252": [0.22, 0.14, 0.06], "H251": [-1.68, 0.06, -0.46], "In41": [0.61, 0.74, -1.58], "In34": [0.23, 0.52, 2.03], "O58": [2.04, -0.9, -1.48], "O69": [-0.65, 2.55, -0.95], "O86": [1.65, 2.18, 1.09], "In49": [-2.4, 1.73, -0.01], "O85": [-1.17, 2.18, 1.7], "In50": [-2.59, -1.35, -1.06], "In39": [2.2, -2.1, 0.31], "O74": [-1.38, -1.43, -2.94], "O125": [0.88, -3.25, -1.11], "O99": [2.44, 1.71, -2.1], "In4": [0.02, 3.74, 0.94], "O75": [0.0, 1.17, -3.53], "O67": [-2.18, -3.33, -0.96], "O127": [-3.83, -1.04, 0.58], "O217": [1.14, 1.17, 3.85], "O240": [-3.5, 1.72, -1.73], "O121": [-3.92, 1.96, 1.43], "In7": [-2.66, 1.93, 3.34], "In28": [-1.21, -3.5, -3.01], "In43": [-0.57, -0.57, -4.73], "O78": [-4.29, -1.14, -2.22], "O83": [4.8, 1.96, -0.43], "In16": [-3.82, 0.47, -3.32], "In26": [1.78, 2.29, -4.17], "O101": [4.0, -1.39, -3.33], "O79": [-1.56, 5.23, 0.95], "In2": [-3.23, -5.1, -1.35], "O216": [-3.16, -4.14, -3.49], "In37": [-5.05, 3.17, -2.06], "O80": [5.27, 1.35, -3.4], "In35": [-5.03, -2.8, -3.2], "In33": [3.94, -0.57, -5.31]}}, "other_routes_in_r²SCAN": ["Its top lies 0.00 eV over the given one's, and in it O64–H251 also breaks and H251–H252 doesn't change as named."], "run_times": ["r²SCAN relaxation in our DFT code (250 atoms): 114 s on 16 vCPUs (AMD EPYC).", "r²SCAN single point with a search for lower states in our DFT code, 5 runs (249 to 251 atoms): 163 to 332 s each on 32 vCPUs (AMD EPYC, Intel Xeon).", "sketches of the reaction's routes from a model of springs, 2 runs: 3 s each on 2 vCPUs (Intel Xeon).", "searches for saddles and their ends with a learned potential, and not DFT, 2 runs (251 atoms): 30 to 40 s each on one shared H100.", "r²SCAN single point in our DFT code, 7 runs (251 atoms): 56 to 170 s each on 16 vCPUs (AMD EPYC, Intel Xeon).", "r²SCAN relaxation of a reaction's end in our DFT code, 18 runs (249 to 251 atoms): 124 to 521 s each on 16 vCPUs (AMD EPYC, Intel Xeon).", "search of the reaction's routes with the learned potential PET-MAD, 2 runs (251 atoms): 958 to 1,563 s each on 16 vCPUs (AMD EPYC).", "r²SCAN elastic band in our DFT code, 4 runs (251 atoms): 672 to 3,358 s each on 32 vCPUs (AMD EPYC, Intel Xeon).", "HSE06 relaxation in our DFT code (250 atoms): 29 s on one H200.", "HSE06 single point with a search for lower states in our DFT code, 5 runs (249 to 251 atoms): 55 to 63 s each on one H200.", "HSE06 relaxation of a reaction's end in our DFT code, 3 runs (249 to 251 atoms): 21 s each on one H200.", "HSE06 elastic band in our DFT code (251 atoms): 132 s on one H200.", "HISS single point with a search for lower states in our DFT code, 5 runs (249 to 251 atoms): 74 to 102 s each on one H200.", "RPBE single point with a search for lower states in our DFT code, 5 runs (249 to 251 atoms): 83 to 138 s each on 32 vCPUs (AMD EPYC, Intel Xeon).", "r²SCAN+rVV10 single point with a search for lower states in our DFT code, 5 runs (249 to 251 atoms): 93 to 161 s each on 32 vCPUs (AMD EPYC).", "r²SCAN displacements of hydrogen in our DFT code, 3 runs (251 atoms): 378 to 533 s each on 16 vCPUs (AMD EPYC)."]}